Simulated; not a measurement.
{"material": "amorphous Al₆₀Mg₃₃Si₇ oxide", "family": "amorphous high-κ oxides", "design": {"base": "Al", "second": "Mg", "second_percent": 33, "third": "Si", "third_percent": 7, "fourth": null, "fourth_percent": 0, "nitrogen": 0}, "nominal_atomic_percent": {"Al": 25.32, "Mg": 13.92, "O": 57.81, "Si": 2.95}, "method": "One cell of this glass, which learned potentials quenched from the melt and DFT then relaxed. One cell's values scatter about the glass's. Springs kept the hot anions from pairing. So fast a quench leaves more disorder than a real glass has, and the composition may really crystallise or unmix. VASP then calculated the cells in r²SCAN+rVV10 at one k-point, without spin. A cell counts as relaxed if no force is over 0.15 eV/Å. A learned potential proposes how the ions follow a strain or a field, and directions in which it slides are pinned. That can leave one cell's modulus a fifth too high. The moduli are Voigt's averages, an upper bound. Neighbours are counted within 1.32 times the cation's usual distance to its three nearest anions, and their means are over the cations. The mean bond length averages each kind of bond's median. The formation energy is from the elements' crystals and molecules, whose runs had their own cutoff and k-meshes, with no correction. The electrons' responses are plain r²SCAN's. The spectrum is of independent electrons on a finer mesh, with the empty bands raised by HSE06's shift. Tauc's line is fitted where α is 30,000 to 200,000 per cm, and no gap is given where it ends well below the cells' lowest transitions. The index is at 633 nm, from ε∞ in a finite field, with that spectrum's dispersion.", "check_against_measurements": {"summary": "Against measurements on dense films and bulk glasses of oxides and oxynitrides, this method's mean error, and its root-mean-square error in a change, were: density 1% low and 5% (45 cases); Young's modulus 18% low and 21% (29 cases); index 1% high and 3% (34 cases); dielectric constant κ 3% low and 37% (76 cases); Tauc gap 13% low and 23% (31 cases, and 1 with no value). Over amorphous materials of all sorts, they were 1% high and 2% for 50 bond lengths, and 1% high and 13% for 53 coordination numbers. No formation energy or thermal conductivity was compared.", "properties": {"density": {"bar": "met", "least_change_taken_as_resolved": "12%"}, "Young's modulus": {"bar": "missed, with an error in a change of 21% (23% among films), against a bar of 11% and 64% for predicting no change", "least_change_taken_as_resolved": "26%"}, "refractive index": {"bar": "missed, with an error in a change of 4.1% among films, against a bar of 3.5% and 19% for predicting no change", "least_change_taken_as_resolved": "7%"}, "dielectric constant κ": {"bar": "missed, with an error in a change of 37% (45% among films), against a bar of 15% and 90% for predicting no change", "least_change_taken_as_resolved": "57%"}, "Tauc gap": {"bar": "missed, with an error in a change of 23%, against a bar of 9% and 39% for predicting no change", "least_change_taken_as_resolved": "26%"}, "mean bond length": {"bar": "missed, with an error in a change of 2.7% among films, against a bar of 2% and 22% for predicting no change", "least_change_taken_as_resolved": "4%"}, "mean coordination number": {"bar": "missed, with an error in a change of 13% (15% among films), against a bar of 10% and 69% for predicting no change", "least_change_taken_as_resolved": "17%"}}}, "atoms_in_the_cell": {"Al": 26, "Mg": 14, "O": 59, "Si": 3}, "density_g_per_cm3": 3.081, "youngs_modulus_gpa": 141.778, "mean_coordination": 4.605, "mean_bond_length_angstrom": 1.879, "formation_energy_ev_per_atom": -3.136, "static_dielectric_constant": 8.394, "refractive_index": 1.664, "tauc_gap_ev": 5.227, "bulk_modulus_gpa": 93.228, "shear_modulus_gpa": 56.869, "electronic_dielectric_constant": 2.725, "hse06_gap_between_levels_at_gamma_ev": 5.12, "failures": [], "structure_from_the_learned_potential": {"cubic_cell_side_angstrom": 10.383, "positions_angstrom": {"Al": [[7.373, 1.979, 5.121], [6.7, 3.214, 1.624], [5.034, 1.862, 6.94], [1.551, 3.021, 9.59], [6.514, 10.212, 3.155], [0.136, 4.507, 1.633], [9.257, 6.588, 9.973], [1.806, 7.595, 9.825], [3.173, 4.837, 0.704], [6.953, 7.913, 9.292], [4.079, 9.306, 3.985], [5.864, 6.007, 0.743], [9.482, 1.81, 0.507], [4.213, 6.58, 8.787], [8.39, 4.508, 6.794], [6.962, 4.711, 9.074], [2.202, 4.467, 3.703], [1.928, 7.477, 2.724], [2.491, 8.36, 7.044], [5.742, 0.365, 9.006], [5.375, 5.651, 3.292], [1.832, 2.933, 6.748], [0.396, 0.544, 8.08], [1.031, 9.64, 1.208], [0.785, 5.694, 7.624], [5.562, 9.009, 6.399]], "Mg": [[1.062, 0.133, 5.415], [3.118, 0.425, 8.343], [8.313, 4.745, 3.738], [7.268, 7.812, 4.41], [9.124, 9.676, 9.825], [8.001, 1.879, 8.232], [4.312, 8.927, 0.857], [4.761, 3.007, 3.721], [10.361, 6.72, 5.084], [3.827, 1.612, 0.908], [10.292, 2.83, 4.731], [9.408, 10.191, 3.201], [8.459, 7.365, 2.128], [3.231, 6.542, 5.163]], "O": [[2.794, 0.159, 4.274], [3.352, 2.155, 7.112], [4.996, 0.032, 7.359], [7.003, 4.605, 0.517], [1.852, 4.917, 1.897], [1.378, 4.052, 8.093], [9.9, 0.271, 1.27], [2.822, 6.016, 9.823], [3.928, 4.881, 4.129], [9.95, 3.896, 3.131], [7.605, 1.144, 3.64], [7.894, 2.178, 0.951], [0.579, 8.659, 2.675], [6.514, 4.154, 3.247], [2.232, 0.566, 1.695], [5.315, 5.302, 9.338], [7.796, 9.048, 2.931], [3.824, 8.474, 5.899], [7.08, 9.689, 9.124], [8.4, 8.028, 0.162], [4.919, 9.916, 2.417], [5.67, 2.3, 5.398], [9.604, 5.908, 1.152], [5.461, 7.593, 10.261], [8.298, 3.752, 8.363], [4.318, 0.189, 9.98], [9.704, 9.589, 5.157], [1.549, 3.834, 5.275], [7.971, 0.922, 6.452], [3.056, 3.233, 0.048], [0.559, 1.206, 3.764], [4.513, 5.366, 1.657], [3.132, 8.103, 8.647], [2.448, 8.096, 1.07], [6.694, 5.031, 6.955], [5.707, 9.567, 4.692], [8.738, 6.6, 4.043], [1.558, 6.948, 6.569], [5.246, 2.329, 1.93], [8.425, 3.413, 5.381], [0.498, 1.718, 6.582], [9.532, 9.607, 7.728], [0.75, 9.094, 9.918], [6.503, 6.693, 2.328], [5.775, 7.532, 7.621], [5.788, 6.561, 5.014], [6.047, 2.02, 8.421], [9.463, 1.19, 9.219], [0.399, 6.592, 9.102], [1.618, 1.375, 9.076], [7.435, 8.726, 6.234], [0.222, 3.217, 0.395], [1.741, 9.913, 7.174], [2.768, 2.661, 3.235], [4.082, 5.87, 6.994], [9.753, 5.538, 6.598], [3.509, 7.744, 3.461], [7.827, 6.319, 8.957], [1.52, 6.227, 3.965]], "Si": [[8.658, 9.776, 6.384], [5.625, 6.164, 6.594], [2.086, 1.197, 3.195]]}}, "structure_relaxed_by_dft": {"cubic_cell_side_angstrom": 10.371, "positions_angstrom": {"Al": [[7.366, 1.973, 5.119], [6.692, 3.198, 1.622], [5.02, 1.866, 6.934], [1.546, 3.014, 9.574], [6.512, 10.209, 3.145], [0.137, 4.5, 1.631], [9.247, 6.583, 9.961], [1.802, 7.591, 9.814], [3.17, 4.836, 0.703], [6.943, 7.91, 9.279], [4.085, 9.296, 3.987], [5.861, 5.999, 0.741], [9.466, 1.808, 0.505], [4.212, 6.577, 8.785], [8.38, 4.502, 6.787], [6.957, 4.698, 9.071], [2.2, 4.462, 3.699], [1.934, 7.48, 2.726], [2.493, 8.347, 7.028], [5.733, 0.374, 9.002], [5.37, 5.646, 3.29], [1.826, 2.933, 6.736], [0.398, 0.537, 8.069], [1.033, 9.633, 1.208], [0.784, 5.688, 7.612], [5.556, 9.002, 6.394]], "Mg": [[1.056, 0.129, 5.406], [3.111, 0.406, 8.332], [8.305, 4.738, 3.734], [7.26, 7.807, 4.396], [9.118, 9.664, 9.818], [7.992, 1.871, 8.232], [4.306, 8.922, 0.853], [4.761, 3.008, 3.72], [10.348, 6.703, 5.072], [3.814, 1.622, 0.9], [10.274, 2.826, 4.733], [9.398, 10.179, 3.197], [8.45, 7.355, 2.125], [3.234, 6.534, 5.151]], "O": [[2.793, 0.152, 4.266], [3.34, 2.151, 7.098], [4.991, 0.039, 7.356], [6.998, 4.591, 0.524], [1.85, 4.901, 1.898], [1.367, 4.046, 8.084], [9.89, 0.275, 1.272], [2.82, 6.02, 9.822], [3.927, 4.876, 4.129], [9.936, 3.886, 3.127], [7.611, 1.149, 3.635], [7.864, 2.152, 0.922], [0.588, 8.665, 2.685], [6.507, 4.145, 3.244], [2.228, 0.571, 1.688], [5.31, 5.293, 9.334], [7.79, 9.038, 2.922], [3.826, 8.468, 5.887], [7.072, 9.686, 9.116], [8.389, 8.022, 0.162], [4.92, 9.895, 2.413], [5.666, 2.296, 5.394], [9.603, 5.908, 1.151], [5.445, 7.581, 10.244], [8.289, 3.742, 8.355], [4.31, 0.193, 9.974], [9.688, 9.573, 5.15], [1.542, 3.838, 5.268], [7.96, 0.916, 6.448], [3.049, 3.236, 0.042], [0.556, 1.207, 3.762], [4.509, 5.359, 1.658], [3.13, 8.102, 8.635], [2.442, 8.097, 1.072], [6.689, 5.024, 6.944], [5.712, 9.573, 4.69], [8.727, 6.59, 4.036], [1.562, 6.935, 6.555], [5.236, 2.319, 1.932], [8.412, 3.407, 5.377], [0.493, 1.717, 6.572], [9.521, 9.585, 7.729], [0.75, 9.09, 9.907], [6.501, 6.68, 2.323], [5.764, 7.524, 7.614], [5.777, 6.56, 5.005], [6.037, 2.031, 8.415], [9.458, 1.184, 9.209], [0.399, 6.588, 9.088], [1.621, 1.368, 9.063], [7.421, 8.704, 6.234], [0.217, 3.212, 0.39], [1.737, 9.896, 7.157], [2.767, 2.664, 3.236], [4.072, 5.863, 6.991], [9.741, 5.534, 6.59], [3.52, 7.731, 3.454], [7.809, 6.31, 8.956], [1.524, 6.226, 3.958]], "Si": [[8.644, 9.756, 6.383], [5.617, 6.156, 6.587], [2.086, 1.197, 3.192]]}}, "run_times": ["melt and quench on the learned potential PET-MAD-S 1.6 (with VASP's single points, to correct its pressure), 6 runs (97 to 102 atoms): 2,749 to 6,643 s each on 4 vCPUs (AMD EPYC, Intel Xeon).", "r²SCAN+rVV10 relaxation in VASP, 6 runs (97 to 102 atoms): 281 to 419 s each on 16 vCPUs (AMD EPYC).", "r²SCAN response to a field in VASP, 4 runs (97 to 102 atoms): 435 to 976 s each on 16 vCPUs (AMD EPYC, Intel Xeon).", "r²SCAN+rVV10 force constants in VASP, 4 runs (97 to 102 atoms): 394 to 580 s each on 16 vCPUs (AMD EPYC).", "r²SCAN+rVV10 elastic constants in VASP, 6 runs (97 to 102 atoms): 552 to 990 s each on 16 vCPUs (AMD EPYC, Intel Xeon).", "HSE06 levels in VASP, 4 runs (97 to 102 atoms): 69 to 147 s each on 16 vCPUs (AMD EPYC, Intel Xeon).", "r²SCAN optical spectrum in VASP, 4 runs (97 to 102 atoms): 422 to 724 s each on 16 vCPUs (AMD EPYC)."]}